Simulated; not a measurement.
{"formula": "Sc5Pt2As", "space_group": "I4/mcm", "property": "optical response and colour of a metal", "method": {"name": "r²SCAN", "program": "dft", "known_error": "In our tests on 21 metals, its reflectance near 633 nm missed the measured one by 4 percentage points in the median, but by 19 to 28 in copper, TiN and AuAl₂, and in an earlier test by 38 in VN."}, "notes": ["The spectrum is that of independent particles, without local fields or spin–orbit coupling. The free electrons' damping isn't calculated, but taken as 0.1 eV. The transitions between bands are smeared by 0.1 eV, and their lifetimes, which would smooth peaks and dips, are left out.", "A reflectance is a flat surface's at normal incidence, and the colour is that of its mirror reflection in daylight. They and ε are means over polarisations. The film is free-standing and has that mean ε, and the sunlight is AM1.5G. The sphere is far smaller than the wavelength, and a value for a range is a mean over photon energy. The dip is the lowest clear local minimum from 390 to 750 nm, and its place is only rough.", "The lowest plasmon is taken as the first energy at which ε₁ rises through zero with an ε₂ under 2, or under 5 if that zero is sharp. The strongest peak of energy loss can lie far higher. Over 8 eV ε₁ often grazes zero, so the plasmon can be many eV wide, and another zero could have counted. Its energy hasn't been tested against measurement."], "values": {"unscreened_plasma_energy_of_free_electrons_eV": 1.86, "least_unscreened_plasma_energy_over_polarisations_eV": 1.65, "polarisation_of_plasmon_and_onset": "along c", "lowest_plasmon_eV": 13.44, "interband_onset_eV": null, "reflectance_percent": {"450 nm": 35, "550 nm": 42, "633 nm": 49, "650 nm": 52}, "permittivity_at_633_nm": {"ε1": -2.4, "ε2": 13}, "dip_in_reflectance": {"wavelength_nm": 440, "reflectance_percent": 34}, "interband_ε2": {"0.5 eV": 65, "0.75 eV": 50, "1 eV": 36, "1.25 eV": 28, "1.5 eV": 21, "2 eV": 12, "3 eV": 9.6, "5 eV": 8.8}, "plasmonic_quality_−ε1/ε2_at_633_nm": 0.18, "colour_CIELAB": {"L*": 71, "a*": 3, "b*": 8, "C*": 9}, "sunlight_absorbed_by_an_opaque_piece_percent": 48, "daylight_through_a_10_nm_film_percent": 38, "width_of_hyperbolic_range_eV": 0.0, "absorption_of_a_small_sphere_in_water_um2_per_um3": {"400 to 700 nm": 18, "700 to 1350 nm": 6.0}, "mean_interband_ε2_from_800_to_2500_nm": 39}, "structure": {"cell": {"a": 6.955, "c": 13.246}, "sites": [["Sc", "4c", 0, 0, 0], ["Sc", "16l", 0.159, 0.659, 0.1478], ["Pt", "8h", 0.3592, 0.8592, 0], ["As", "4a", 0, 0, 0.25]], "relaxed_in": "r²SCAN", "starting_structure": "a guess, made by putting other elements into a structure that a learned potential had relaxed, and scaling its cell"}, "ground_state": {"method": "r²SCAN", "program": "dft", "energy_above_hull_meV_per_atom": 86, "magnetic_order": "none"}, "notes_on_the_results": {"notes": ["The free electrons' plasma energy is 1.86 eV (1.6 across c and 2.2 along c). The plasmon is given for light polarised along c, where the crystal conducts best. That polarisation's ε₁ first rises through zero at 1.00 eV, but with an ε₂ of 24 that is too damped to count as a plasmon. The lowest zero that is sharp, or has little loss, is the plasmon at 13.44 eV.", "Up to 8 eV, the mean ε₂ of the transitions between bands has a local peak of 15 at 3.8 eV. For light polarised along c, the ε₂ of the transitions between bands is already over 1 at 0.3 eV, the lowest energy that is looked at, so no onset is given. A clear window, in which it stays under 1 just above the plasmon, is looked for only where the plasmon lies under 5 eV.", "At 633 nm, by axis, ε is −0.96 + 11i across c and −5.3 + 18i along c. Depending on the polarisation, it reflects 45% across c and 58% along c, a contrast of 13 points.", "Between 0.5 and 5 eV, a small sphere of it in water absorbs with its most prominent peak at 2.68 eV, where its cross-section for each volume is 21 μm² per μm³ and ε is 1.6 + 8.7i for the polarisation that absorbs most. By 5 eV that cross-section has risen further, to 61. The sphere's plasmon needs ε₁ near −3.5 and a small ε₂.", "From 1.01 eV to 1.74 eV, ε₁ is negative for one polarisation and positive for another, and that is the widest of several such stretches. But to count as hyperbolic it has to be larger in size than ε₂ in both, and no such range is 0.05 eV wide. Within that stretch it comes nearest at 1.52 eV, where ε is −7.4 + 21i across c and 6.1 + 22i along c."]}, "run_times": {"this_property": ["r²SCAN single point with independent-particle optics (16 atoms, 200 k-points, 100-point k-mesh for the optics, 269 bands, k·p interpolation between the k-points): 4.2 min on 4 vCPUs (Intel Xeon)."]}}